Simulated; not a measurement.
{"formula": "C12H22O6Zn", "space_group": "P-1", "property": "effective masses", "method": {"name": "r²SCAN+rVV10 without spin–orbit coupling or phonons, as the bare bands' conductivity masses, averaged over each edge's carriers at 300 K", "program": "The DFT code and BoltzTraP2 26.3.1"}, "notes": ["A carrier's mass is the harmonic mean over directions.", "The distance to the next band is the least at one k-point, among the states within 0.1 eV of the edge.", "A density-of-states mass gives the effective density of states at 300 K, and can lie under the conductivity mass where a band isn't parabolic.", "Coordinates of k are in the reciprocal axes of the conventional cell.", "The remaining notes are on the crystal's structure and ground state.", "In a crystal of molecules, the gap in r²SCAN+rVV10 was typically 35 to 45% narrower than by G₀W₀ in our tests."], "structure": {"cell": {"a": 5.266, "b": 7.149, "c": 10.279, "alpha": 69.46, "beta": 81.49, "gamma": 76.5}, "sites": [["Zn", "1a", 0, 0, 0], ["H", "2i", 0.0165, 0.4728, 0.8628], ["H", "2i", 0.162, 0.7075, 0.5188], ["H", "2i", 0.1798, 0.0343, 0.5633], ["H", "2i", 0.2832, 0.5103, 0.931], ["H", "2i", 0.2584, 0.5336, 0.4238], ["H", "2i", 0.2517, 0.1591, 0.2913], ["H", "2i", 0.3434, 0.3688, 0.8129], ["H", "2i", 0.3707, 0.1676, 0.0483], ["H", "2i", 0.4002, 0.3725, 0.2266], ["H", "2i", 0.4393, 0.7237, 0.3954], ["H", "2i", 0.4471, 0.2048, 0.4], ["C", "2i", 0.0761, 0.8292, 0.3002], ["C", "2i", 0.1473, 0.0358, 0.6693], ["C", "2i", 0.212, 0.4034, 0.8979], ["C", "2i", 0.2413, 0.6914, 0.4182], ["C", "2i", 0.337, 0.9099, 0.7611], ["C", "2i", 0.4282, 0.2135, 0.2939], ["O", "2i", 0.153, 0.8118, 0.1819], ["O", "2i", 0.1943, 0.2221, 1.0131], ["O", "2i", 0.3302, 0.8946, 0.8888]], "relaxed_in": "r²SCAN+rVV10", "starting_structure": "a measured one from the Crystallography Open Database"}, "values": {"electron_mass_mₑ": 4.1, "electron_masses_by_direction_mₑ": {"at 18° from [1−10]": 2.0, "at 12° from c": 6.5, "at 30° from a": 16}, "electron_density_of_states_mass_mₑ": 4.3, "effective_density_of_conduction_states_at_300_K_per_cm3": 2.2e+20, "conduction_bottom_at": "zone-boundary point k = (0, 0, 0.5)", "distance_to_the_next_conduction_band_eV": 0.03, "hole_mass_mₑ": 15, "hole_masses_by_direction_mₑ": {"at 21° from [1−11]": 7.6, "at 17° from [10−1]": 21, "at 9° from b": 44}, "hole_density_of_states_mass_mₑ": 13, "effective_density_of_valence_states_at_300_K_per_cm3": 1.2e+21, "valence_top_at": "zone-boundary point k = (0.5, 0.5, 0.5)", "distance_to_the_next_valence_band_eV": 0.13}, "ground_state": {"method": "r²SCAN+rVV10", "program": "dft", "energy_above_hull_meV_per_atom": 138, "magnetic_order": "none"}, "notes_on_the_results": {"notes": ["The remaining notes are on the crystal's structure and ground state.", "Its volume ends 6% smaller than in the measured structure from which it began. The calculation leaves out thermal and zero-point expansion."], "on_the_method": {"known_error": "We have no test on crystals of molecules or on bands as narrow as its electrons' and holes', whose masses depend strongly on the functional, and whose real carriers often hop as small polarons."}}, "run_times": {"this_property": ["r²SCAN+rVV10 single point with band energies, 5 runs (41 atoms, 30 k-points): from 10 s (bands at 55 k-points) to 23 s (bands at 320 k-points) on 16 vCPUs (AMD EPYC), summing to 76 s.", "BoltzTraP2, band interpolation and Boltzmann transport (41 atoms, 5 bands, 403 irreducible k-points): 9 s on 4 vCPUs (AMD EPYC).", "Together these used 21 vCPU-minutes."]}}